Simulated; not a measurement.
{"formula": "YCoP", "space_group": "P6_3/mmc", "property": "optical response and colour of a metal", "method": {"name": "r²SCAN", "program": "dft", "known_error": "In our tests on 21 metals, its reflectance near 633 nm missed the measured one by 4 percentage points in the median, but by 19 to 28 in copper, TiN and AuAl₂, and in an earlier test by 38 in VN."}, "notes": ["The spectrum is that of independent particles, without local fields or spin–orbit coupling. The free electrons' damping isn't calculated, but taken as 0.1 eV. The transitions between bands are smeared by 0.1 eV, and their lifetimes, which would smooth peaks and dips, are left out.", "A reflectance is a flat surface's at normal incidence, and the colour is that of its mirror reflection in daylight. They and ε are means over polarisations. The film is free-standing and has that mean ε, and the sunlight is AM1.5G. The sphere is far smaller than the wavelength, and a value for a range is a mean over photon energy.", "These are the figures of the magnetic order that is given, and can change much with that order. The plasma energy and colour can be far off if the moments are false.", "The lowest plasmon is taken as the first energy at which ε₁ rises through zero with an ε₂ under 2, or under 5 if that zero is sharp. The strongest peak of energy loss can lie far higher. Over 8 eV ε₁ often grazes zero, so the plasmon can be many eV wide, and another zero could have counted. Its energy hasn't been tested against measurement.", "The remaining notes are on the crystal's structure and ground state.", "r²SCAN puts the magnetic metals Cr, Fe and Co too low in energy beside many of their compounds, so one that has been made can seem unstable, most of all where that element is among its competing phases.", "r²SCAN can give a metal moments that are too large, or that the real one lacks, and can choose the wrong order."], "values": {"unscreened_plasma_energy_of_free_electrons_eV": 4.28, "least_unscreened_plasma_energy_over_polarisations_eV": 1.76, "polarisation_of_plasmon_and_onset": "across c", "lowest_plasmon_eV": 17.35, "interband_onset_eV": null, "reflectance_percent": {"450 nm": 38, "550 nm": 57, "633 nm": 60, "650 nm": 61}, "permittivity_at_633_nm": {"ε1": -5.1, "ε2": 11}, "interband_ε2": {"0.5 eV": 35, "0.75 eV": 53, "1 eV": 24, "1.25 eV": 21, "1.5 eV": 20, "2 eV": 11, "3 eV": 4.6, "5 eV": 9.1}, "plasmonic_quality_−ε1/ε2_at_633_nm": 0.46, "colour_CIELAB": {"L*": 79, "a*": -2, "b*": 21, "C*": 21}, "sunlight_absorbed_by_an_opaque_piece_percent": 43, "daylight_through_a_10_nm_film_percent": 43, "width_of_hyperbolic_range_eV": 0.0, "absorption_of_a_small_sphere_in_water_um2_per_um3": {"400 to 700 nm": 31, "700 to 1350 nm": 5.2}, "mean_interband_ε2_from_800_to_2500_nm": 31}, "structure": {"cell": {"a": 3.79, "c": 8.136}, "sites": [["Y", "2a", 0, 0, 0], ["Co", "2c", "1/3", "2/3", 0.25], ["P", "2d", "1/3", "2/3", 0.75]], "relaxed_in": "r²SCAN", "starting_structure": "a calculated one from the Alexandria database"}, "ground_state": {"method": "r²SCAN", "program": "dft", "energy_above_hull_meV_per_atom": 165, "magnetic_order": "antiferromagnetic"}, "notes_on_the_results": {"notes": ["The free electrons' plasma energy is 4.28 eV (5.1 across c and 1.8 along c). The plasmon is given for light polarised across c, where the crystal conducts best. That polarisation's ε₁ first rises through zero at 2.90 eV, but with an ε₂ of 3.4 that is too damped to count as a plasmon. With such a loss a zero counts only if its width is under a fifth of its energy, and this one's width is 0.65 eV. The lowest zero that is sharp, or has little loss, is the plasmon at 17.35 eV.", "Up to 8 eV, the mean ε₂ of the transitions between bands has local peaks of 53 at 0.7 eV and 9.5 at 4.8 eV. For light polarised across c, the ε₂ of the transitions between bands is already over 1 at 0.3 eV, the lowest energy that is looked at, so no onset is given. A clear window, in which it stays under 1 just above the plasmon, is looked for only where the plasmon lies under 5 eV.", "At 633 nm, by axis, ε is −11 + 9.8i across c and 5.8 + 13i along c. Depending on the polarisation, it reflects 69% across c and 42% along c, a contrast of 27 points.", "Between 0.5 and 5 eV, a small sphere of it in water absorbs with its most prominent peak at 2.76 eV, where its cross-section for each volume is 45 μm² per μm³ and ε is −1.3 + 4.1i for the polarisation that absorbs most. The sphere's plasmon needs ε₁ near −3.5 and a small ε₂.", "From 0.3 eV, the lowest energy that is looked at, to 2.35 eV, ε₁ is negative for one polarisation and positive for another, and that is the widest of several such stretches. But to count as hyperbolic it has to be larger in size than ε₂ in both, and no such range is 0.05 eV wide. Within that stretch it comes nearest at 1.52 eV, where ε is −16 + 23i across c and 11 + 16i along c."]}, "run_times": {"this_property": ["r²SCAN single point with independent-particle optics (6 atoms, 1,014 k-points, 85 bands, k·p interpolation between the k-points, spin-polarised): 1.9 min on 4 vCPUs (AMD EPYC)."]}}